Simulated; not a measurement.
{"formula": "Ca2IrAl3", "space_group": "R-3m", "property": "electric field gradients and quadrupole couplings", "method": {"name": "r²SCAN", "program": "dft", "known_error": "These runs use's own PAW data, which differ from the ground state's."}, "notes": ["The gradients are for atoms at rest. Vzz is the tensor's principal value of largest size. A coupling is the size of eQVzz/h, for the isotope's tabulated quadrupole moment Q (Stone, IAEA, INDC(NDS)-0833, 2021).", "Spin–orbit coupling is left out, which can move the gradients at and beside Ir. In our tests it moved some heavy elements' by next to nothing, and Bi's in Bi₂Se₃ by over half."], "caution": "Some of these results are doubtful; see the notes after them.", "values": {"sites": {"Ca": {"Vzz_1e21_V_per_m2": 0.74, "asymmetry": 0.0, "isotope": "43Ca", "quadrupole_coupling_size_MHz": 0.729, "highest_NQR_line_MHz": 0.156}, "Ir": {"Vzz_1e21_V_per_m2": -0.92, "asymmetry": 0.0, "Vzz_axis": "along c", "isotope": "191Ir", "quadrupole_coupling_size_MHz": 18.1, "highest_NQR_line_MHz": 9.07}, "Al": {"Vzz_1e21_V_per_m2": -1.98, "asymmetry": 0.03, "isotope": "27Al", "quadrupole_coupling_size_MHz": 7.04, "highest_NQR_line_MHz": 2.11}}}, "structure": {"cell": {"a": 5.502, "c": 13.283}, "sites": [["Ca", "6c", 0, 0, 0.3722], ["Ir", "3a", 0, 0, 0], ["Al", "9d", 0.5, 0, 0.5]], "relaxed_in": "r²SCAN", "starting_structure": "a calculated one from the Alexandria database"}, "ground_state": {"method": "r²SCAN", "program": "dft", "energy_above_hull_meV_per_atom": 94, "magnetic_order": "none"}, "notes_on_the_results": {"notes": ["At Ir, a coarser mesh of k-points changes the gradient by 22%.", "By Löwdin's projections in the DFT code, Ir's d orbitals hold 8.19 electrons, and dxy + dx²−y² − (dxz + dyz)/2 − dz² is +0.10, with z along the axis of Vzz. These counts move charge from anions to cations, so they compare only between sites with like neighbours, and to about 0.03 electron. A positive imbalance makes Vzz more positive, but uneven p orbitals, which aren't counted, often outweigh it.", "The gradient at Ir is less sure than the known error says.", "At Ca and Al, a coarser mesh of k-points may change the gradient by up to a quarter, or by 0.04 × 10²¹ V/m² where it is small.", "The remaining notes are on the crystal's structure and ground state.", "The crystal lies 94 meV per atom above another structure of this formula, one from OQMD in space group P6_3/mmc."]}, "run_times": {"this_property": ["r²SCAN single point with electric field gradients (6 atoms, 15×15×15 k-mesh): 26 s on 4 vCPUs (Intel Xeon).", "r²SCAN single point with electric field gradients on a coarser k-mesh as a check (6 atoms, 12×12×12 k-mesh): 42 s on 4 vCPUs (Intel Xeon).", "r²SCAN single point (6 atoms, 9×9×9 k-mesh): 20 s on 4 vCPUs (Intel Xeon).", "Together these used 5.9 vCPU-minutes."]}}